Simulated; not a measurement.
{"formula": "Gd6CoCl10", "space_group": "P-1", "property": "refractive index and optical absorption", "method": {"name": "r²SCAN+rVV10 by independent particles, moved to HSE06's gap, without excitons, local fields, phonons or spin–orbit coupling", "program": "dft", "known_error": "We have no test on magnets, and in our tests on 54 other crystals with direct gaps over 1.2 eV, it missed the refractive index measured below the gap by 3% on average."}, "notes": ["HSE06 can hold up moments and open a false gap in a compound that is really a metal, as many with one d electron or a mixed valence are.", "The onsets share the error of HSE06's gap. In our tests on 44 magnetic insulators of 3d metals, HSE06 missed the measured gap, mostly an edge of absorption, by 0.7 eV on average, and was usually too wide.", "The remaining notes are on the crystal's structure and ground state.", "Without a U, the gap in r²SCAN+rVV10 of a compound with moments on an open d shell can be several times too narrow.", "r²SCAN+rVV10 can choose the wrong magnetic order, or give one to a crystal that really has none."], "caution": "Some of these results are doubtful; see the notes after them.", "structure": {"cell": {"a": 7.076, "b": 8.819, "c": 8.661, "alpha": 110.09, "beta": 107.58, "gamma": 97.09}, "sites": [["Gd", "2i", 0.021, 0.9005, 0.6974], ["Gd", "2i", 0.1368, 0.7488, 0.0515], ["Gd", "2i", 0.3799, 0.1977, 0.1541], ["Co", "1a", 0, 0, 0], ["Cl", "2i", 0.0935, 0.8308, 0.3735], ["Cl", "2i", 0.1926, 0.6392, 0.7313], ["Cl", "2i", 0.2557, 0.4576, 0.0806], ["Cl", "2i", 0.3733, 0.2831, 0.4789], ["Cl", "2i", 0.4439, 0.0783, 0.8234]], "relaxed_in": "r²SCAN+rVV10", "starting_structure": "a calculated one from the Materials Project"}, "values": {"refractive_index_at_long_wavelengths": 2.43, "electronic_permittivity": 5.93, "refractive_index_at_589_nm": 2.21, "refractive_index_at_589_nm_by_polarisation": {"at 26° from a": 1.98, "at 45° from b": 2.25, "at 51° from b": 2.4}, "birefringence_at_long_wavelengths": 0.195, "birefringence_at_589_nm": 0.411, "abbe_number": null, "onset_of_direct_absorption_at_1_per_μm_eV": 1.21, "onset_above_band_gap_eV": 0.31, "onset_of_direct_absorption_at_10_per_μm_eV": 1.35, "direct_absorption_at_589_nm_per_μm": 13, "efficiency_of_an_ideal_solar_cell_0.5_μm_thick_by_direct_absorption_percent": 23.8}, "ground_state": {"method": "r²SCAN+rVV10", "program": "dft", "energy_above_hull_meV_per_atom": 0, "magnetic_order": "antiferromagnetic"}, "notes_on_the_results": {"notes": ["Every transition is moved up by 0.50 eV, which makes the least direct gap 0.94 eV, as in HSE06. The band gap in HSE06 is 0.91 eV, and without phonons nothing is absorbed between the two.", "The transition across r²SCAN+rVV10's least direct gap is forbidden or nearly so: its Kane energy 2|p|²/m is under 0.01 eV. No transition at that point up to 3.0 eV higher has a mean Kane energy of 1 eV.", "Some polarisation reaches 1 per μm at 1.05 eV, and at 1.32 eV all of them do, a spread of 0.27 eV. The first polarisation lies at 33° from a and the last perpendicular to the ab plane, 61° apart. In between, the strongest absorption falls back to 0.03 per μm, at 1.16 eV.", "Up to 8 eV, the mean ε₂, smoothed, has 5 peaks, of which the lowest in energy and the most prominent are 3.6 at 1.4 eV, 2.7 at 3.3 eV, 4.2 at 4.2 eV and 4.3 at 4.8 eV.", "Light of 589 nm lies above the direct gap, so the index there is the real part of a complex one, which we haven't tested and which can change fast with the wavelength. The mean index doesn't rise from 656 nm to 486, where it is 2.24 and 2.11, so it has no Abbe number.", "Sunlight (AM1.5G) offers 52.1 mA/cm² above the band gap of 0.91 eV, of which a film 500 nm thick on a mirror, with no reflection at its front, absorbs 42.0. With only the radiative loss of a perfect absorber with that gap, a film's efficiency would be 23.8%. That is as uncertain as the absorption near the edge.", "The shift exceeds the gap that it corrects, so the strength of the absorption near the edge is uncertain. Where that absorption is strong, the index is uncertain too, even at long wavelengths. In a magnet one shift for all transitions is crude, and those within an ion's own shell, which colour many such crystals, are missing. r²SCAN+rVV10 misplaces the f levels of Gd, so the transitions from or to them are unreliable."]}, "run_times": {"this_property": ["HSE06 single point with band energies (34 atoms, 6 k-points, bands at 6 k-points, spin-polarised): 2.3 min on 32 vCPUs (AMD EPYC).", "PBEsol+U single point, 6 runs (34 atoms, 4 k-points, spin-polarised): 23 to 40 s each on 4 vCPUs (AMD EPYC), summing to 3.2 min.", "PBEsol+U search for the lowest filling of the orbitals (34 atoms, 4 k-points, spin-polarised, light settings): 74 s on 4 vCPUs (AMD EPYC).", "HSE06 single point with band energies (34 atoms, 6 k-points, bands at 6 k-points, spin-polarised): 21 min on 32 vCPUs (AMD EPYC).", "r²SCAN+rVV10 single point with independent-particle optics (34 atoms, 60 k-points, 320 empty bands, spin-polarised): 2.1 h on 32 vCPUs (AMD EPYC).", "r²SCAN+rVV10 single point with independent-particle optics (34 atoms, 60 k-points, 1 k-point for the optics, 197 empty bands, spin-polarised): 7.1 min on 16 vCPUs (AMD EPYC).", "Together these used 83 vCPU-hours."]}}